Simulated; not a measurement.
{"step": "CH3CHCHC* → CH2CHCHC* + H*", "face": "NiSi(010)", "about": "Part of a network of reactions for the thermal atomic layer deposition of NiSi on itself. The slab was cut from the crystal at rev-vdW-DF2's lattice (a = 5.156, b = 3.364, c = 5.600 Å), and is 6.7 Å thick, with its lowest 40% of atoms held and Ni and Si outermost. In rev-vdW-DF2 its surface energy is 16% above that of the lowest face that was tried, (111), at chemical potentials midway between those of the film's equilibria with its two neighbouring solids. In rev-vdW-DF2's tests of this slab with Cl, CO and an adatom, a finer k-mesh than the energies' moved an energy of adsorption by up to 0.01 eV (0.9%), a wider cell (where the site was the same) by 0.05 eV (3.9%), and more held layers by 0.03 eV (2.3%), where the percentages are of those energies' mean size. Large adsorbates in the wide cell also shift the top atoms sideways, by up to 0.5 Å, which those tests don't cover. ", "method": "Plane-wave PAW DFT in our DFT code. rev-vdW-DF2 made the structures and vibrations, from starts that learned potentials proposed, and r²SCAN+rVV10, optB88-vdW and RPBE are single points on those structures. optB88-vdW is close kin to rev-vdW-DF2, so their agreement shows little, and RPBE has no dispersion, so it binds large fragments too weakly. A star marks what is adsorbed. Each fragment is alone in its cell on a clean face, where a film that grows is crowded and rough. Energies are electronic, with no zero-point energy unless they say so. The slab is Ni40Si40, with its lowest 32 atoms held, in a cell of 1.16 nm² by 25 Å, with a dipole correction. Its k-mesh is 2×2 shifted for structures and 3×3 shifted for energies, which are extrapolated from a Gaussian smearing of 0.2 eV. Each energy had a search for lower electronic states. rev-vdW-DF2's also tested for a magnet, and the other methods have spin only where it found one. Wavenumbers are with the slab held still, so by the reduced mass the stretch of a bond to one of its atoms is too low, by up to about half where that atom is much the lighter. Reactants and products are each at their lowest found, and apart, from runs that aren't among those timed here. Atoms count as bonded within 1.22 times the sum of their covalent radii plus 0.1 Å, and hollows of different stacking aren't told apart.", "search": "The learned potential PET-MAD began 18 scans and 40 guesses with the bonds half made, and refined the lowest, which it also tried at 24 other places. Another learned potential climbed from 32 copies of the lowest tops. DFT tried 2 of the lowest paths, and a lower one may exist. Moves between sites and conformers are taken to be faster than the step. One calculator jumped between all these structures, which is the likely cause of any warning on its trajectory's energy.", "known_errors": ["Against 15 barriers of small molecules on Ru, Rh, Ir and NiAl, derived from measurements (three are those of functionals that match molecular beams, one of them RPBE), the mean absolute error was 0.41 eV (46% of the mean size) in rev-vdW-DF2, 0.50 (55%) in r²SCAN+rVV10, 0.35 (39%) in optB88-vdW and 0.16 (18%) in RPBE. On average rev-vdW-DF2 put the 7 from the gas 0.56 eV (77%) too low, the 5 splittings on the surface 0.29 eV (31%) too low and the 3 recombinations 0.28 eV (22%) too high. In rev-vdW-DF2, 29 differences between them of over 0.2 eV (0.87 on average) were 58% off, and 86% had the right sign. So rev-vdW-DF2 missed our pass mark (0.2 eV and 25%, with differences under 50% off and 85% right in sign). RPBE met it. Trends between faces are barely tested. No measured case had a halogen, a precursor or a large ligand, or was on Mo or a silicide.", "A random 162 steps were searched again on PET-MAD alone, about three times as hard and from another seed. In rev-vdW-DF2 its top was over 0.1 eV lower (about 14% of a typical barrier) in 24, and that much higher in 11. Only 10 of the lower ones were converged saddles that lead to the products, and those were at most 0.5 eV lower.", "As a test of the program alone, VASP made r²SCAN+rVV10 single points on the same structures for 1099 steps of smaller fragments without spin. Its barriers differed from our DFT code's by a mean 0.004 eV (0.6% of their mean size), and by at most 0.03."], "outcome": "The top is a saddle that was converged on DFT's forces, with a negative curvature along its mode. DFT relaxations from its two sides gave the structures before and after it. Those could stop at 0.05 eV/Å, so either may be a shelf and no true minimum.", "top_above_the_reactants_eV": {"rev-vdW-DF2": 1.07, "r²SCAN+rVV10": 1.14, "optB88-vdW": 1.08, "RPBE": 1.09, "range": "0.07 eV, 6% of their mean size (0.07 eV without RPBE)"}, "reaction_energy_eV": {"rev-vdW-DF2": 0.03, "r²SCAN+rVV10": -0.09, "optB88-vdW": 0.02, "RPBE": 0.15, "range": "0.24 eV, of values near zero (0.12 eV without RPBE)", "signs": "differ, but only by RPBE's"}, "rates": {"about": "By transition-state theory, at kT/h over the highest in free energy of the top and the two sides, with no tunnelling, diffusion or count of equivalent paths. Where two fragments meet, a constant is per site, and is to be multiplied by both coverages. The adsorbate's atoms vibrate harmonically on a rigid slab, with imaginary modes and those under 50 cm⁻¹ raised to that, which understates the entropy of what is loosely bound.", "°C": [200, 300, 400], "forward": {"rev-vdW-DF2_zero_point_change_to_the_top_eV": -0.15, "rev-vdW-DF2_prefactor_over_the_top_at_300_°C_per_s": "7.1e+12", "log10_rate_constant_per_s": {"rev-vdW-DF2": [3.0, 4.8, 6.0], "r²SCAN+rVV10": [2.2, 4.1, 5.5], "optB88-vdW": [2.9, 4.7, 5.9], "RPBE": [2.8, 4.6, 5.9], "range": [0.8, 0.7, 0.5], "range_without_RPBE": [0.8, 0.7, 0.5]}}, "backward": {"rev-vdW-DF2_zero_point_change_to_the_top_eV": -0.05, "rev-vdW-DF2_prefactor_over_the_top_at_300_°C_per_s": "1.2e+13", "log10_rate_constant_per_s": {"rev-vdW-DF2": [2.5, 4.4, 5.7], "r²SCAN+rVV10": [0.5, 2.8, 4.3], "optB88-vdW": [2.3, 4.2, 5.6], "RPBE": [3.7, 5.4, 6.5], "range": [3.2, 2.6, 2.2], "range_without_RPBE": [2.0, 1.6, 1.4]}}}, "in_rev-vdW-DF2": {"apart": {"CH3CHCHC*": "C to 1 Ni and 2 Si; C to 1 Ni; C to 1 Si", "CH2CHCHC*": "C to 1 Ni and 2 Si; C to 1 Ni; C to 1 Si", "H*": "H to 1 Si"}, "along_the_path": {"before": {"eV_against_the_top_on_the_structures_mesh": -0.82, "parting_C6–H8_Å": 1.1, "bonded": "C to 1 Ni and 2 Si; C to 1 Ni (×2)"}, "top": {"eV_against_the_top_on_the_structures_mesh": 0.0, "parting_C6–H8_Å": 1.54, "bonded": "C to 1 Ni and 2 Si; C to 1 Ni; H to 1 Si"}, "after": {"eV_against_the_top_on_the_structures_mesh": -0.49, "parting_C6–H8_Å": 3.14, "bonded": "C to 1 Ni and 2 Si; C to 1 Ni; H to 1 Si"}}, "at_the_top": {"bonds_to_the_slab_Å": {"C1–Si(s)": [1.89, 1.92], "C1–Ni(s)": [2.14], "C2–Ni(s)": [2.15], "H8–Si(s)": [1.69]}, "own_bonds_Å": {"C1–C2": 1.43, "C2–H3": 1.1, "C2–C4": 1.43, "C4–H5": 1.1, "C4–C6": 1.4, "C6–H7": 1.09, "C6–H9": 1.09}, "bader_charge_e": -1.7, "bader_charges_e": {"C1": -1.4, "C2": -0.08, "H3": 0.04, "C4": -0.04, "H5": 0.03, "C6": -0.06, "H7": 0.04, "H8": -0.27, "H9": 0.04}, "work_function_eV": {"clean": 5.01, "with_it": 4.62}, "d_band_centre_of_the_bonded_atoms_when_clean_eV": -1.77, "largest_move_of_a_slab_atom_Å": 0.18, "wavenumbers_cm-1": "1037i 94 190 247 269 334 356 449 528 604 709 791 856 915 945 1052 1146 1188 1209 1277 1305 1415 1499 2995 3015 3019 3112", "structure_Å": "C1 0.00 0.00 0.95; C2 1.01 0.54 1.81; H3 0.93 1.59 2.10; C4 2.07 -0.21 2.40; H5 2.03 -1.30 2.34; C6 3.23 0.39 2.92; H7 3.94 -0.23 3.48; H8 4.11 0.67 1.69; H9 3.21 1.45 3.19; Si(s) 0.37 -1.61 0.03; Si(s) -1.40 0.95 0.06; Ni(s) 1.82 0.23 -0.16; Si(s) 4.03 1.04 0.05"}}, "run_times": ["a search for a fragment's poses with the learned potential PET-MAD (89 atoms): 494 s on 16 vCPUs (AMD EPYC).", "a search for a step's saddles with the learned potential PET-MAD (89 atoms): 1,431 s on 16 vCPUs (AMD EPYC).", "rev-vdW-DF2 search for a saddle and its ends in our DFT code, with the learned potential PET-MAD choosing the steps (89 atoms): 625 s on 16 vCPUs (AMD EPYC).", "rev-vdW-DF2 relaxation of a slab in our DFT code (80 atoms): 40 s on 16 vCPUs (Intel Xeon).", "rev-vdW-DF2 single point on a slab in our DFT code, with a search for lower electronic states, 3 runs (80 to 89 atoms): 38 to 561 s each on 16 vCPUs (Intel Xeon).", "r²SCAN+rVV10 single point on a slab in our DFT code, with a search for lower electronic states, 2 runs (80 to 89 atoms): 324 to 477 s each on 16 vCPUs (Intel Xeon).", "optB88-vdW single point on a slab in our DFT code, with a search for lower electronic states, 2 runs (80 to 89 atoms): 35 to 69 s each on 16 vCPUs (AMD EPYC).", "RPBE single point on a slab in our DFT code, with a search for lower electronic states, 2 runs (80 to 89 atoms): 28 to 67 s each on 16 vCPUs (AMD EPYC, Intel Xeon).", "searches for saddles and their ends with a learned potential, and not DFT (89 atoms): 23 s on one shared H100.", "rev-vdW-DF2 force constants of an adsorbate by finite differences in our DFT code, 2 runs (89 atoms): 630 to 1,505 s each on 16 vCPUs (Intel Xeon)."]}